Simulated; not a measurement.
{"formula": "Am4NiCu3", "space_group": "Pm", "property": "magnetic ground state among collinear orders", "method": {"name": "r²SCAN", "program": "dft", "known_error": "On compounds of Ce, Yb and the actinides in our tests, it told rightly whether a magnet has a net moment or is an antiferromagnet in 29 of 41, and gave moments to 30 of 43 that have no magnetic order."}, "notes": ["The moments are spins alone, and a site's is that within a sphere whose radius is about 0.4 of its atom's shortest bond.", "A label such as Am1 counts that element's sites, in the structure's order.", "The values with spin–orbit coupling rest on a further run, with no atom moved and the spins started along c. All the others leave it out.", "The polarisation is averaged over about 0.1 eV.", "Moments that are too large can reverse the polarisation's sign, as they do in iron.", "Nearly all the compounds of Am from which the hull is built are copies of like elements' compounds, so a missing competing phase is likelier than usual.", "A partly filled 5f shell has several states in r²SCAN, and a calculation can end in one that is up to 0.1 eV per atom above the lowest, with another gap and another ranking of the magnetic orders. In our tests, r²SCAN's volumes for metals with moments on americium ran from 4 to 15% too large. In our tests against measurement, r²SCAN bound trivalent americium too weakly, by about 0.8 eV for each Am atom, and tetravalent by 0.4. So it can make americium divalent where it really isn't.", "The moments on americium are the spins alone, without the orbital moment. In trivalent americium, the usual kind, the orbital moment cancels the spin, so americium may really have no moment.", "In our tests r²SCAN made most magnetic metals' net moments too large, a few by over half. A weak moment can be several times too large, and even a large one may not be real.", "DFT can miss strong correlation in the 5f bands of americium, so the real states at the Fermi level may be quite different."], "caution": "Some of these results are doubtful; see the notes after them.", "structure": {"cell": {"a": 5.719, "b": 4.125, "c": 7.611, "beta": 90.96}, "sites": [["Am", "1a", 0, 0, 0], ["Am", "1a", 0.2683, 0, 0.4939], ["Am", "1b", 0.504, 0.5, 0.8584], ["Am", "1b", 0.7598, 0.5, 0.3406], ["Ni", "1a", 0.4887, 0, 0.1398], ["Cu", "1a", 0.7763, 0, 0.6383], ["Cu", "1b", 0.273, 0.5, 0.205], ["Cu", "1b", 0.9913, 0.5, 0.7042]], "relaxed_in": "r²SCAN", "starting_structure": "a guess, made by putting other elements into another crystal's structure, with its cell estimated from like compounds, by learned potentials and a fit to DFT's volumes"}, "values": {"magnetic_order": "ferrimagnetic", "kind_of_order_is_decided_in_this_method": true, "net_moment_μB_per_formula_unit": 28.8, "magnetisation_T": 1.87, "site_moments_μB": {"Am1": 6.45, "Am2": 6.47, "Am3": 6.44, "Am4": 6.43, "Ni": -0.27}, "spin_polarisation_at_fermi_level_percent": 45, "with_spin_orbit": {"sizes_of_spin_moments_μB": {"Am": 6.2, "Ni": 0.26}, "net_spin_moment_μB_per_formula_unit": 27.84}, "without_it_on_the_same_k_points": {"sizes_of_spin_moments_μB": {"Am": 6.45, "Ni": 0.27}, "net_spin_moment_μB_per_formula_unit": 28.77}, "list_of_orders": [{"order": "parallel spins on Am1, Am2, Am3 and Am4 with Ni opposed", "energy_meV_per_magnetic_atom": 0}, {"order": "spins opposed in none of the Am1–Am4 pairs at 3.60 Å, all of the Am1–Am3 pairs at 3.66 Å, all of the Am2–Am4 pairs at 3.69 Å, none of the Am2–Am3 pairs at 3.69 Å and all of the Am1–Am3 pairs at 3.72 Å", "energy_meV_per_magnetic_atom": 10.7}, {"order": "spins opposed in none of the Am1–Am4 pairs at 3.60 Å, none of the Am1–Am3 pairs at 3.66 Å, none of the Am2–Am4 pairs at 3.69 Å, all of the Am2–Am3 pairs at 3.69 Å and none of the Am1–Am3 pairs at 3.72 Å", "energy_meV_per_magnetic_atom": 13.7}, {"order": "spins opposed in all of the Am1–Am4 pairs at 3.60 Å, none of the Am1–Am3 pairs at 3.66 Å, none of the Am2–Am4 pairs at 3.69 Å, none of the Am2–Am3 pairs at 3.69 Å and none of the Am1–Am3 pairs at 3.72 Å", "energy_meV_per_magnetic_atom": 25}]}, "ground_state": {"method": "r²SCAN", "program": "dft", "energy_above_hull_meV_per_atom": 19}, "notes_on_the_results": {"notes": ["By their coarse meshes of k-points, the list's energies can be several meV off.", "This is the lowest state found from 39 collinear starts. The list's distances and energies, per Am, are from rougher runs with fewer k-points, on the structure relaxed from parallel spins. With the two compared states relaxed and with the full k-points, the best other state whose large spins aren't parallel lies 6.3 meV per Am higher. The list leaves out further states, from +15.7 up.", "Spin–orbit coupling takes the ground state's density of states at the Fermi level from 0.78 to 1.19 per eV per atom. So large a change may come from a sharp peak, and is then unreliable."]}}